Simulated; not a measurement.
{"material": "amorphous Si₈₆B₁₄ oxynitride with 79% N", "nominal_atomic_percent": {"B": 5.87, "N": 45.86, "O": 12.19, "Si": 36.08}, "how_its_cells_were_made": "The learned potential PET-MAD-S 1.6 cooled 6 melts of about 99 atoms (starting temperature 4000 to 4200 K) at 110 to 120 K/ps, with its pressure corrected to DFT's, to 45% of their starting temperature, and then to 300 K in a few ps. VASP, in r²SCAN+rVV10 without spin, then relaxed each glass's atoms and volume at 0 K. Springs kept the hot anions from pairing. So fast a quench leaves more disorder than a real glass has, and the composition may really crystallise or unmix.", "cell": "Number 2 of 6. One cell's values scatter about the glass's.", "atoms_in_the_cell": {"B": 6, "N": 46, "O": 12, "Si": 36}, "structure": {"method": "A learned potential's quench, last relaxed in r²SCAN+rVV10 by our DFT code.", "cubic_cell_side_angstrom": 10.194, "positions_angstrom": {"B": [[4.39, 2.49, 1.12], [2.32, 3.48, 1.79], [0.69, 4.02, 7.65], [3.7, 4.97, 1.09], [4.66, 7.9, 4.29], [7.53, 0.16, 9.61]], "N": [[5.9, 9.75, 1.98], [3.19, 9.58, 7.11], [3.47, 3.55, 0.89], [2.22, 0.27, 3.39], [6.99, 2.98, 8.6], [9.52, 3.42, 7.08], [3.62, 8.5, 1.6], [0.03, 5.94, 5.78], [2.87, 6.64, 6.56], [7.08, 1.95, 3.3], [2.75, 3.17, 3.22], [4.61, 4.92, 5.12], [9.92, 9.52, 9.91], [4.95, 8.35, 5.59], [9.93, 0.39, 4.41], [0.93, 8.87, 2.1], [4.38, 4.31, 7.8], [1.82, 4.16, 6.55], [7.16, 8.99, 9.94], [6.36, 2.82, 5.85], [3.2, 8.06, 4.2], [2.24, 8.31, 9.54], [8.14, 0.52, 8.32], [6.9, 6.86, 1.44], [2.15, 0.83, 9.59], [0.44, 5.13, 8.68], [4.36, 5.37, 2.34], [7.75, 1.06, 0.54], [6.71, 4.69, 3.44], [7.53, 5.19, 6.03], [0.03, 1.48, 1.78], [1.06, 4.07, 1.22], [0.11, 6.83, 0.22], [9.77, 2.2, 9.56], [2.85, 5.9, 0.38], [4.5, 9.95, 9.68], [4.49, 1.12, 4.7], [3.96, 1.3, 1.81], [8.23, 9.51, 2.54], [0.3, 0.5, 7.4], [7.11, 10.14, 5.18], [7.8, 6.26, 8.79], [5.09, 7.32, 9.61], [4.11, 1.98, 7.33], [9.74, 7.91, 7.71], [8.3, 3.61, 1.31]], "O": [[5.56, 6.42, 7.23], [9.01, 3.76, 4.23], [1.08, 8.7, 5.74], [2.18, 5.52, 4.15], [5.71, 2.48, 0.78], [5.69, 7.31, 3.61], [6.08, 4.83, 0.13], [9.0, 8.13, 4.78], [7.47, 7.83, 6.58], [2.06, 1.28, 5.74], [1.63, 3.01, 8.39], [5.89, 9.49, 7.64]], "Si": [[2.51, 8.82, 2.86], [3.36, 1.53, 3.38], [8.52, 9.59, 4.24], [7.14, 0.7, 2.12], [9.1, 4.51, 5.74], [0.61, 0.27, 2.88], [9.93, 3.04, 1.01], [0.81, 0.22, 5.77], [9.56, 6.54, 8.86], [3.59, 0.83, 6.21], [7.09, 8.57, 1.52], [8.56, 2.32, 8.14], [9.97, 7.64, 5.99], [6.24, 1.43, 4.78], [1.72, 5.61, 5.71], [5.66, 8.88, 9.12], [1.02, 1.5, 8.69], [4.42, 9.98, 1.2], [7.15, 6.37, 7.18], [7.86, 3.52, 3.03], [6.37, 8.95, 6.2], [0.82, 8.4, 0.42], [5.93, 6.03, 2.64], [3.24, 8.24, 5.99], [3.52, 4.71, 3.74], [6.52, 6.35, 10.0], [6.88, 3.39, 0.13], [3.02, 3.33, 7.46], [1.19, 5.44, 0.05], [2.94, 9.78, 8.89], [4.27, 5.64, 6.72], [6.28, 4.42, 5.09], [5.58, 2.98, 7.47], [9.45, 0.77, 0.44], [3.5, 7.48, 0.18], [9.49, 9.55, 8.24]]}}, "density": {"method": "The volume that VASP's r²SCAN+rVV10 gave after the learned potential's quench.", "known_error": "It was 4% from the measured density (root mean square) in 45 oxide glasses and dense films.", "g_per_cm3": 3.0}, "thermal_conductivity": {"method": "Calculated by the harmonic theory of Allen and Feldman, in r²SCAN+rVV10 without spin, by our plane-wave PAW DFT code. That relaxed the cell's atoms again at its volume, to 0.003 eV/Å, and found its force constants by perturbation theory, at 500 eV and Γ. They were interpolated to 4×4×4 wavevectors, with the long-ranged forces of the Born charges. A mode's diffusivity sums its couplings to the others by the heat flux, and we gave that sum's delta function a Gaussian's standard deviation of 2 meV, which is four spacings of the lower half of the modes. The modes have Bose–Einstein statistics, and the structure is frozen at every temperature. Anharmonicity, the long free paths of sound waves, any electrons' heat and a film's interfaces are left out.", "known_error": "It usually reads low, and it failed its check on films. For about 55 bulk oxide glasses at room temperature, it gave a median 0.8 of the measured value, and 0.65 to 1.1 for eight in ten. About a quarter of those were measured as diffusivities, which we multiplied by our own heat capacities. For 19 oxide and nitride films the median was 0.8 too, but that range was 0.5 to 1.6, and it predicted the changes between one laboratory's films no better than assuming none. In–Zn and In–Ga–Zn oxides read 0.45 to 0.75, and no oxide of Hf or Zr could be checked. Other temperatures are nearly unchecked, and the cold values can be much lower still, as Si₃N₄'s was at 100 K.", "cautions": ["Some of these results are doubtful; see the notes after them."], "at_300_k_w_per_m_k": 1.32, "along_x_y_and_z_at_300_k_w_per_m_k": [1.33, 1.37, 1.26], "by_temperature_w_per_m_k": {"100 K": 0.464, "150 K": 0.76, "200 K": 0.997, "250 K": 1.18, "300 K": 1.32, "400 K": 1.51, "500 K": 1.63, "600 K": 1.71}, "notes_on_the_results": {"cautions": ["In this cell, halving or doubling the Gaussian changes the value at 100 K by 19%."]}}, "dielectric_response": {"method": "Perturbation theory in r²SCAN+rVV10 by our DFT code, on a shifted 2×2×2 mesh, with the ions' part from the harmonic modes at Γ. One soft mode can dominate that part in a cell.", "known_error": "These weren't themselves checked against measurements. In 356 oxide cells both constants were a median 2% above those of a method in VASP, whose static constant erred by about 25% against measured oxides. That one was 1.6 to 1.8 times too high for five of nine films with much La or Zr, and only 0.4 to 0.6 of the four highest measured constants, those of Nb₂O₅, SrTa₂O₆, LaLuO₃ and a bismuth borate.", "electronic_dielectric_constant": 3.85, "static_dielectric_constant": 7.71, "mean_born_charges_e": {"B": 2.13, "N": -2.33, "O": -2.02, "Si": 3.29}}, "run_times": ["r²SCAN+rVV10 relaxation, perturbation theory with a field and Allen–Feldman sums in our DFT code (100 atoms): 384 s on 16 vCPUs (AMD EPYC)."]}